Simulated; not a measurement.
{"material": "amorphous Hf₆₅Ti₁₉La₁₆ oxide", "nominal_atomic_percent": {"Hf": 22.26, "La": 5.48, "O": 65.75, "Ti": 6.51}, "how_its_cells_were_made": "The learned potential PET-MAD-S 1.6 cooled 6 melts of about 99 atoms (starting temperature 4300 to 4500 K) at 94 to 99 K/ps, with its pressure corrected to DFT's, to 45% of their starting temperature, and then to 300 K in a few ps. VASP, in r²SCAN+rVV10 without spin, then relaxed each glass's atoms and volume at 0 K. Springs kept the hot anions from pairing. So fast a quench leaves more disorder than a real glass has, and the composition may really crystallise or unmix.", "cell": "Number 5 of 6. One cell's values scatter about the glass's.", "atoms_in_the_cell": {"Hf": 22, "La": 6, "O": 65, "Ti": 6}, "structure": {"method": "A learned potential's quench, last relaxed in r²SCAN+rVV10 by our DFT code.", "cubic_cell_side_angstrom": 10.752, "positions_angstrom": {"Hf": [[7.55, 7.28, 8.08], [2.53, 3.72, 10.28], [8.8, 5.52, 4.89], [1.83, 2.01, 2.37], [3.34, 5.31, 2.18], [0.62, 2.39, 7.46], [6.25, 4.61, 10.12], [1.64, 10.75, 5.19], [5.04, 9.06, 6.86], [6.29, 5.84, 2.79], [4.76, 9.33, 9.91], [3.34, 7.77, 4.43], [10.65, 4.52, 1.78], [2.54, 9.34, 1.86], [2.97, 5.76, 7.08], [9.2, 9.92, 9.31], [5.0, 1.65, 0.52], [8.27, 7.38, 1.15], [7.53, 1.61, 7.17], [10.67, 8.01, 7.12], [1.17, 4.35, 4.86], [7.42, 2.7, 2.36]], "La": [[8.37, 9.27, 5.15], [4.2, 2.25, 7.69], [9.29, 2.37, 10.14], [1.89, 10.68, 9.34], [1.21, 6.98, 10.05], [5.03, 0.9, 4.51]], "O": [[1.73, 5.16, 0.84], [7.92, 5.36, 6.89], [6.72, 5.32, 4.79], [10.63, 0.86, 8.62], [4.49, 6.34, 3.52], [8.32, 4.46, 9.46], [9.84, 0.08, 0.35], [10.74, 5.69, 3.55], [9.88, 8.75, 3.35], [2.8, 5.32, 9.08], [8.73, 1.06, 2.79], [3.06, 8.57, 0.05], [5.5, 10.31, 0.74], [4.11, 7.29, 6.28], [8.97, 3.66, 1.39], [8.33, 8.2, 10.06], [7.91, 0.66, 8.92], [6.74, 7.97, 6.36], [1.58, 7.1, 7.67], [0.26, 8.95, 9.05], [3.42, 2.77, 1.23], [6.52, 3.16, 8.04], [2.28, 7.09, 2.46], [7.28, 5.68, 0.83], [4.22, 9.1, 2.89], [6.14, 6.06, 8.84], [2.09, 3.84, 6.61], [9.66, 6.58, 8.35], [3.61, 9.3, 8.27], [8.18, 6.57, 3.17], [6.14, 8.74, 8.69], [5.96, 3.91, 2.73], [2.16, 2.3, 8.98], [2.56, 3.87, 3.36], [5.83, 0.27, 6.79], [0.34, 0.5, 3.23], [0.24, 9.63, 6.03], [2.22, 0.88, 6.94], [2.14, 6.12, 5.14], [4.72, 5.32, 0.82], [4.38, 0.6, 9.62], [10.3, 4.59, 6.04], [8.07, 9.42, 1.85], [3.6, 9.7, 5.44], [0.43, 1.88, 5.47], [6.79, 2.61, 0.33], [9.21, 2.74, 7.52], [6.27, 2.65, 5.63], [0.24, 3.13, 3.3], [8.57, 3.38, 4.09], [5.92, 1.26, 2.42], [6.38, 9.78, 4.09], [0.56, 8.85, 1.4], [1.68, 8.92, 3.85], [0.77, 2.87, 0.73], [8.6, 0.92, 5.53], [2.37, 0.4, 1.11], [6.22, 7.75, 1.74], [4.6, 4.55, 6.78], [2.82, 1.11, 3.88], [0.21, 3.99, 8.88], [9.56, 7.22, 5.62], [10.19, 6.53, 1.2], [8.82, 9.02, 7.55], [4.56, 3.28, 9.82]], "Ti": [[9.43, 4.72, 8.05], [9.8, 10.31, 2.09], [6.31, 4.35, 6.36], [6.16, 9.47, 2.3], [9.65, 1.87, 4.28], [0.38, 7.58, 2.86]]}}, "density": {"method": "The volume that VASP's r²SCAN+rVV10 gave after the learned potential's quench.", "known_error": "It was 4% from the measured density (root mean square) in 45 oxide glasses and dense films.", "g_per_cm3": 8.13}, "thermal_conductivity": {"method": "Calculated by the harmonic theory of Allen and Feldman, in r²SCAN+rVV10 without spin, by our plane-wave PAW DFT code. That relaxed the cell's atoms again at its volume, to 0.003 eV/Å, and found its force constants by perturbation theory, at 500 eV and Γ. They were interpolated to 4×4×4 wavevectors, with the long-ranged forces of the Born charges. A mode's diffusivity sums its couplings to the others by the heat flux, and we gave that sum's delta function a Gaussian's standard deviation of 1.1 meV, which is four spacings of the lower half of the modes. The modes have Bose–Einstein statistics, and the structure is frozen at every temperature. Anharmonicity, the long free paths of sound waves, any electrons' heat and a film's interfaces are left out.", "known_error": "It usually reads low, and it failed its check on films. For about 55 bulk oxide glasses at room temperature, it gave a median 0.8 of the measured value, and 0.65 to 1.1 for eight in ten. About a quarter of those were measured as diffusivities, which we multiplied by our own heat capacities. For 19 oxide and nitride films the median was 0.8 too, but that range was 0.5 to 1.6, and it predicted the changes between one laboratory's films no better than assuming none. In–Zn and In–Ga–Zn oxides read 0.45 to 0.75, and no oxide of Hf or Zr could be checked. Other temperatures are nearly unchecked, and the cold values can be much lower still, as Si₃N₄'s was at 100 K.", "at_300_k_w_per_m_k": 0.843, "along_x_y_and_z_at_300_k_w_per_m_k": [0.861, 0.86, 0.807], "by_temperature_w_per_m_k": {"100 K": 0.406, "150 K": 0.567, "200 K": 0.689, "250 K": 0.779, "300 K": 0.843, "400 K": 0.923, "500 K": 0.967, "600 K": 0.994}}, "dielectric_response": {"method": "Perturbation theory in r²SCAN+rVV10 by our DFT code, on a shifted 2×2×2 mesh, with the ions' part from the harmonic modes at Γ. One soft mode can dominate that part in a cell.", "known_error": "These weren't themselves checked against measurements. In 356 oxide cells both constants were a median 2% above those of a method in VASP, whose static constant erred by about 25% against measured oxides. That one was 1.6 to 1.8 times too high for five of nine films with much La or Zr, and only 0.4 to 0.6 of the four highest measured constants, those of Nb₂O₅, SrTa₂O₆, LaLuO₃ and a bismuth borate.", "electronic_dielectric_constant": 4.63, "static_dielectric_constant": 23.0, "mean_born_charges_e": {"Hf": 5.06, "La": 4.32, "O": -2.56, "Ti": 4.88}}, "run_times": ["r²SCAN+rVV10 relaxation, perturbation theory with a field and Allen–Feldman sums in our DFT code (99 atoms): 824 s on 16 vCPUs (AMD EPYC)."]}